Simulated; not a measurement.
{"formula": "KTlO2", "space_group": "R-3m", "property": "point defect", "of": {"defect": "Sn on Tl's site"}, "method": {"name": "r²SCAN supercell at one k-point, searched from several starting structures in PBEsol, corrected for its size, and set against HSE06's band edges", "program": "VASP 6.6.1, with our DFT code for the band edges and the permittivity, and pydefect 0.10.1 for the correction"}, "notes": ["Charges from +1 to −1 were calculated, in a supercell of 64 atoms whose images lie 10.0 Å apart. There, at one mean-value k-point, away from Γ, VASP relaxed ten defect structures with PBEsol, and then, with r²SCAN, the best at each charge that the defect held. A relaxation stops, often at its first step in the second functional, once it is predicted to gain under 4 meV more in the first or 8 meV in the second, and that gain is counted. One that runs out of steps may have up to 50 meV left. The size correction (after Kumagai and Oba) uses a static permittivity of 7.9 to 15.1 by axis.", "Only the nearest neighbours are listed, so longer bonds may be left out.", "The remaining notes are on the crystal's structure and ground state.", "The gap in r²SCAN is typically 20 to 30% too narrow, by our tests."], "caution": "Some of these results are doubtful; see the notes after them.", "structure": {"cell": {"a": 3.449, "c": 18.302}, "sites": [["K", "3a", 0, 0, 0], ["Tl", "3b", 0, 0, 0.5], ["O", "6c", 0, 0, 0.232]], "relaxed_in": "r²SCAN", "starting_structure": "a calculated one from the Materials Project"}, "values": {"host_band_gap_eV": 2.08, "stable_charges": [1, 0], "further_charges_may_be_stable": true, "transition_levels": [{"charges": "+1/0", "above_valence_band_eV": 2.05, "below_conduction_band_eV": 0.03, "kind": "shallow donor"}], "formation_energy_with_fermi_level_at_valence_band_top_eV": {"+1": -2.13, "0": -0.08}, "formation_energy_with_fermi_level_in_mid_gap_eV": -1.09, "growth_for_these_energies": {"favours_the_defect": "most", "chemical_potentials_from_elements_at_0_K_eV": {"Sn": -3.23, "Tl": -0.31}, "in_equilibrium_with": ["solid Tl₂O from the Materials Project", "solid K₂Sn₃O₇ from the Materials Project", "solid K₂SnO₃ from the Materials Project"]}}, "ground_state": {"method": "r²SCAN", "program": "our DFT code", "energy_above_hull_meV_per_atom": 0, "magnetic_order": "none"}, "notes_on_the_results": {"notes": ["Aligned by the mean electrostatic potential, HSE06's valence-band top lies 0.64 eV below r²SCAN's, and its conduction-band bottom 0.15 eV above r²SCAN's, whose gap is 1.29 eV with the supercell's settings. These values leave out spin–orbit coupling, which narrows the ground state's gap by 0.05 eV. Unless it is said below, a deep level stays put while those edges move, so its depth changes by that edge's shift.", "The level (+1/0) is shallow: no deeper state of its electron was found by a search that began in PBEsol, and a hydrogen-like model with a calculated band mass of 0.32 free-electron masses binds it by roughly 0.03 eV.", "At a charge of +1, it has 6 O at 2.13 Å, where Tl had 6 O at 2.32 Å.", "At a charge of −1 the extra electrons spread widely from each of the search's usual starting structures that settled in PBEsol, whose conduction band lies too low. So four distorted starting structures were relaxed again at a k-point where that band lies 0.45 eV higher. None gave a settled structure with those electrons localised in the gap. A DX centre isn't ruled out.", "O₂ is taken as no richer than at 1000 K and 1 bar, and all else is at 0 K. When neutral it costs about nothing, so it mixes freely with the host."], "on_the_method": {"known_error": "Twenty donors' levels were 0.15 eV from measured ones on average, but the seven deeper than 0.1 eV were 0.4 off and the worst 1.4; formation energies were 0.5 eV off for Schottky and Frenkel pairs, nearly all in halides, and a like calculation of neutral oxygen vacancies was 0.8 eV off."}}, "run_times": {"this_property": ["Our DFT code, r²SCAN single point (4 atoms, 196 k-points): 5 s on 4 vCPUs (AMD EPYC).", "Our DFT code, HSE06 single point (4 atoms, 256 k-points): 10 s on 16 vCPUs (AMD EPYC).", "Our DFT code, r²SCAN single point with band energies (4 atoms, 432 k-points, bands at 4 k-points): 5 s on 4 vCPUs (AMD EPYC).", "Our DFT code, r²SCAN DFPT Γ-point phonons, permittivity and Born charges with their ground state (4 atoms, 432 k-points, further k-points of its own for the field's response): 13 s on 16 vCPUs (AMD EPYC).", "pydefect, finite-size charge corrections, 10 runs: 2 s each on 4 vCPUs (Intel Xeon), summing to 20 s.", "Its runs, timed or not, include those on the perfect crystal, and any on an element, but not those behind its hull of competing phases."]}}